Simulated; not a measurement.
{"material": "amorphous Ge₄₃Sb₂₅Se₃₂", "family": "selector and phase-change alloys", "design": {"base": "Ge", "second": "Sb", "second_percent": 25, "third": "Se", "third_percent": 32, "fourth": null, "fourth_percent": 0}, "nominal_atomic_percent": {"Ge": 43.0, "Sb": 25.0, "Se": 32.0}, "method": "One cell of this glass, which learned potentials quenched from the melt and DFT then relaxed. One cell's values scatter about the glass's. The melts were cooled under a load, which was chosen to bring six trial glasses near their measured densities. So fast a quench leaves more disorder than a real glass has, and the composition may really crystallise or unmix. VASP then calculated the cells in r²SCAN+rVV10 at one k-point, without spin. A cell counts as relaxed if no force is over 0.15 eV/Å. A learned potential proposes how the ions follow a strain or a field, and directions in which it slides are pinned. That can leave one cell's modulus a fifth too high. The moduli are Voigt's averages, an upper bound. Neighbours are counted within 0.4 Å of the sum of their covalent radii but not across four-membered rings, and their means are over the atoms. The mean bond length averages each kind of bond's median. The formation energy is from the elements' crystals and molecules, whose runs had their own cutoff and k-meshes, with no correction. The electrons' responses are plain r²SCAN's. The spectrum is of independent electrons on a finer mesh, with the empty bands raised by HSE06's shift. Tauc's line is fitted where α is 100,000 to 400,000 per cm. The index is at 1550 nm, from that spectrum alone. The index leaves out the defects' absorption, below the Tauc gap or under 0.25 eV in r²SCAN. A nearly gapless cell's index can be a fifth from the others'.", "check_against_measurements": {"summary": "Against measurements on chalcogenide films and glasses, this method's mean error, and its root-mean-square error in a change, were: density 3% low and 4% (32 cases, and 1 with no value); Young's modulus 14% low and 20% (32 cases); index 7% high and 11% (18 cases); dielectric constant κ 4% high and 24% (8 cases, and 2 with no value); Tauc gap 22% low and 29% (27 cases). Over amorphous materials of all sorts, they were 1% high and 2% for 50 bond lengths, and 1% high and 13% for 53 coordination numbers. Between like materials the Tauc gap did no better than predicting no change. There were too few cases to judge dielectric constant κ. No formation energy or thermal conductivity was compared.", "properties": {"density": {"bar": "met", "least_change_taken_as_resolved": "10%"}, "Young's modulus": {"bar": "missed, with an error in a change of 20%, against a bar of 13% and 44% for predicting no change", "least_change_taken_as_resolved": "22%"}, "refractive index": {"bar": "missed, with an error in a change of 11%, against a bar of 3.5% and 22% for predicting no change", "least_change_taken_as_resolved": "13%"}, "mean bond length": {"bar": "missed, with an error in a change of 2.7% among films, against a bar of 2% and 22% for predicting no change", "least_change_taken_as_resolved": "4%"}, "mean coordination number": {"bar": "missed, with an error in a change of 13% (15% among films), against a bar of 10% and 69% for predicting no change", "least_change_taken_as_resolved": "17%"}}, "failed": {"Tauc gap, between like materials": "an error in a change of 29%, against a bar of 9% and 24% for predicting no change"}}, "atoms_in_the_cell": {"Ge": 44, "Sb": 26, "Se": 33}, "density_g_per_cm3": 5.249, "youngs_modulus_gpa": 37.657, "mean_coordination": 3.126, "mean_bond_length_angstrom": 2.571, "formation_energy_ev_per_atom": -0.012, "refractive_index": 4.422, "tauc_gap_ev": 0.513, "bulk_modulus_gpa": 26.925, "shear_modulus_gpa": 14.862, "hse06_gap_between_levels_at_gamma_ev": 0.536, "failures": ["It gave no response to a field. Its gap in r²SCAN is under 0.25 eV, which is too narrow for a finite field."], "structure_from_the_learned_potential": {"cubic_cell_side_angstrom": 14.13, "positions_angstrom": {"Ge": [[13.705, 11.811, 7.641], [12.563, 3.912, 4.848], [0.778, 8.395, 9.641], [13.316, 13.976, 11.231], [1.469, 2.609, 12.047], [5.167, 11.781, 14.095], [10.379, 3.724, 12.75], [1.73, 8.0, 7.417], [11.446, 8.375, 10.941], [9.094, 5.835, 12.63], [9.677, 12.083, 12.319], [11.47, 11.637, 6.658], [9.948, 1.704, 6.342], [8.198, 12.941, 8.789], [10.232, 8.779, 13.579], [6.263, 10.363, 12.29], [14.122, 13.315, 4.158], [1.246, 5.847, 6.301], [6.773, 9.319, 5.467], [1.192, 4.854, 2.325], [10.26, 2.759, 10.52], [5.17, 1.457, 13.841], [6.306, 1.264, 6.795], [2.987, 13.513, 6.162], [6.77, 0.096, 4.66], [4.01, 4.084, 8.811], [1.165, 9.904, 13.437], [12.999, 10.87, 13.585], [1.418, 1.005, 3.076], [13.45, 11.801, 10.12], [6.774, 3.553, 0.014], [5.94, 12.223, 8.073], [3.658, 8.073, 11.469], [5.413, 11.346, 5.77], [14.012, 2.918, 3.081], [7.454, 4.917, 5.249], [1.216, 10.474, 11.001], [0.921, 10.113, 6.313], [8.339, 1.182, 8.093], [4.151, 8.178, 7.852], [8.916, 3.012, 4.509], [0.456, 6.498, 11.158], [10.511, 13.598, 5.537], [11.649, 10.771, 11.453]], "Sb": [[14.004, 4.123, 10.182], [4.864, 2.573, 2.466], [9.904, 10.935, 8.641], [11.991, 2.152, 1.577], [9.976, 7.235, 6.847], [4.491, 13.067, 3.896], [11.309, 4.603, 8.851], [7.936, 9.013, 7.827], [2.264, 1.006, 0.479], [0.455, 0.013, 6.657], [12.985, 13.561, 13.909], [5.096, 10.163, 9.626], [0.06, 10.583, 3.799], [12.296, 2.534, 7.133], [3.131, 2.263, 4.814], [3.247, 10.288, 2.779], [9.809, 10.99, 2.89], [1.03, 7.329, 0.818], [7.637, 3.011, 9.905], [7.886, 8.716, 3.089], [10.661, 4.279, 3.003], [11.566, 9.747, 4.836], [5.582, 1.259, 11.13], [2.514, 11.913, 0.501], [4.361, 0.241, 8.276], [2.941, 5.143, 4.333]], "Se": [[7.792, 13.075, 11.166], [8.375, 12.423, 5.105], [3.801, 3.314, 11.237], [8.403, 10.547, 13.738], [6.248, 4.753, 2.074], [3.11, 11.098, 6.788], [8.976, 2.603, 0.17], [5.227, 7.493, 5.803], [3.177, 11.74, 10.47], [2.874, 3.628, 0.969], [10.405, 13.686, 13.914], [6.83, 5.126, 12.334], [1.449, 4.071, 8.045], [5.373, 8.255, 13.134], [2.226, 6.213, 12.787], [9.304, 7.282, 10.681], [1.288, 0.693, 10.555], [6.479, 13.745, 0.487], [9.539, 6.985, 4.302], [5.652, 3.448, 6.164], [9.248, 6.895, 0.61], [13.197, 6.153, 5.444], [3.206, 7.771, 2.091], [11.266, 0.583, 10.11], [4.633, 6.445, 9.539], [12.642, 8.276, 8.811], [11.8, 13.789, 3.484], [11.748, 9.683, 1.218], [7.845, 1.426, 3.036], [12.553, 3.789, 13.644], [8.617, 5.101, 7.488], [12.697, 7.077, 12.512], [5.792, 10.71, 2.08]]}}, "structure_relaxed_by_dft": {"cubic_cell_side_angstrom": 14.157, "positions_angstrom": {"Ge": [[13.73, 11.861, 7.687], [12.573, 3.973, 4.842], [0.676, 8.385, 9.64], [13.36, 13.966, 11.302], [1.584, 2.537, 12.183], [5.418, 11.679, 13.905], [10.436, 3.761, 12.776], [1.702, 8.051, 7.441], [11.447, 8.38, 10.892], [9.107, 5.856, 12.659], [9.716, 12.107, 12.429], [11.47, 11.702, 6.713], [9.932, 1.782, 6.358], [8.172, 12.954, 8.832], [10.319, 8.784, 13.652], [6.637, 10.044, 12.208], [14.074, 13.43, 4.225], [1.189, 5.886, 6.338], [6.709, 9.343, 5.472], [1.18, 4.848, 2.236], [10.335, 2.763, 10.565], [5.269, 1.455, 13.799], [6.34, 1.241, 6.786], [3.03, 13.669, 6.079], [6.829, 0.065, 4.636], [4.035, 4.173, 8.835], [1.221, 9.908, 13.408], [13.047, 10.84, 13.625], [1.332, 1.049, 3.049], [13.423, 11.811, 10.158], [6.831, 3.543, 0.038], [5.888, 12.237, 8.093], [3.642, 8.228, 11.729], [5.321, 11.371, 5.773], [13.99, 2.945, 3.061], [7.372, 4.973, 5.189], [1.146, 10.452, 10.973], [0.887, 10.164, 6.317], [8.361, 1.191, 8.134], [4.1, 8.242, 7.953], [8.86, 3.062, 4.506], [0.407, 6.44, 11.111], [10.508, 13.676, 5.6], [11.628, 10.749, 11.519]], "Sb": [[14.007, 4.014, 10.188], [4.899, 2.549, 2.542], [9.856, 10.918, 8.664], [11.932, 2.178, 1.592], [9.933, 7.229, 6.867], [4.555, 13.058, 3.825], [11.405, 4.623, 8.921], [7.889, 9.036, 7.823], [2.467, 1.033, 0.484], [0.449, 0.056, 6.74], [13.116, 13.517, 14.004], [4.988, 10.204, 9.692], [0.011, 10.714, 3.828], [12.315, 2.576, 7.124], [2.999, 2.299, 4.793], [3.265, 10.298, 2.647], [9.823, 11.052, 2.902], [0.984, 7.442, 0.713], [7.713, 3.05, 9.931], [7.861, 8.753, 3.092], [10.653, 4.302, 3.009], [11.586, 9.819, 4.855], [5.781, 1.256, 11.13], [2.712, 11.914, 0.297], [4.35, 0.269, 8.273], [2.858, 5.162, 4.351]], "Se": [[7.794, 13.059, 11.24], [8.423, 12.401, 5.126], [3.892, 3.257, 11.226], [8.538, 10.547, 13.951], [6.371, 4.74, 2.117], [3.046, 11.182, 6.774], [9.017, 2.522, 0.068], [5.18, 7.508, 5.918], [3.021, 11.796, 10.324], [3.026, 3.685, 0.988], [10.531, 13.73, 13.982], [6.844, 5.118, 12.372], [1.443, 4.053, 8.043], [5.409, 8.193, 13.3], [2.162, 6.191, 12.781], [9.24, 7.404, 10.767], [1.278, 0.679, 10.582], [6.573, 13.716, 0.432], [9.485, 7.009, 4.314], [5.64, 3.41, 6.19], [9.33, 6.886, 0.643], [13.155, 6.234, 5.511], [3.221, 7.766, 1.928], [11.308, 0.556, 10.207], [4.467, 6.532, 9.687], [12.601, 8.264, 8.748], [11.749, 13.857, 3.528], [11.842, 9.64, 1.271], [8.005, 1.341, 3.022], [12.587, 3.859, 13.754], [8.542, 5.141, 7.444], [12.633, 6.969, 12.452], [5.849, 10.72, 2.018]]}}, "run_times": ["melt and quench on a learned NEP in LAMMPS, and an anneal on PET-MAD-S 1.6, 6 runs (97 to 103 atoms): 904 to 1,416 s each on 4 vCPUs (AMD EPYC).", "r²SCAN+rVV10 relaxation in VASP, 6 runs (97 to 103 atoms): 463 to 1,242 s each on 16 vCPUs (AMD EPYC, Intel Xeon).", "r²SCAN response to a field in VASP, 3 runs (97 to 103 atoms): 1,578 to 3,289 s each on 16 vCPUs (AMD EPYC, Intel Xeon).", "r²SCAN+rVV10 force constants in VASP, 3 runs (97 to 103 atoms): 327 to 607 s each on 16 vCPUs (AMD EPYC, Intel Xeon).", "r²SCAN+rVV10 elastic constants in VASP, 6 runs (97 to 103 atoms): 616 to 996 s each on 16 vCPUs (AMD EPYC, Intel Xeon).", "HSE06 levels in VASP, 4 runs (97 to 103 atoms): 123 to 214 s each on 16 vCPUs (AMD EPYC, Intel Xeon).", "r²SCAN optical spectrum in VASP, 4 runs (97 to 103 atoms): 277 to 616 s each on 16 vCPUs (AMD EPYC, Intel Xeon).", "r²SCAN response to a field in VASP, with no result: 83 s on 16 vCPUs (Intel Xeon)."]}